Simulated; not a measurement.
{"step": "MoO(acac)* → Mo(acac)* + O*", "abbreviations": {"acac": "acetylacetonate, C5H7O2"}, "face": "Mo(321)", "about": "Part of a network of reactions for the thermal atomic layer deposition of Mo on itself. The slab was cut from the crystal at rev-vdW-DF2's lattice (a = 3.149 Å), and is 8.2 Å thick, with its lowest 45% of atoms held. It has narrow (110) terraces, between close-packed steps. In rev-vdW-DF2's tests of this slab with Cl, CO and an adatom, a finer k-mesh than the energies' moved an energy of adsorption by up to 0.02 eV (0.9%), a wider cell (where the site was the same) by 0.010 eV (0.5%), and more held layers by 0.007 eV (0.4%), where the percentages are of those energies' mean size.", "method": "Plane-wave PAW DFT in our DFT code. rev-vdW-DF2 made the structures and vibrations, from starts that learned potentials proposed, and r²SCAN+rVV10, optB88-vdW and RPBE are single points on those structures. optB88-vdW is close kin to rev-vdW-DF2, so their agreement shows little, and RPBE has no dispersion, so it binds large fragments too weakly. A star marks what is adsorbed. Each fragment is alone in its cell on a clean face, where a film that grows is crowded and rough. Energies are electronic, with no zero-point energy unless they say so. The slab is Mo66, with its lowest 30 atoms held, in a cell of 1.11 nm² by 25 Å, with a dipole correction. Its k-mesh is 2×2 shifted for structures and 3×3 for energies, which are extrapolated from a Gaussian smearing of 0.2 eV. Each energy had a search for lower electronic states. rev-vdW-DF2's also tested for a magnet, and the other methods have spin only where it found one. Wavenumbers are with the slab held still, so by the reduced mass the stretch of a bond to one of its atoms is too low, by up to about half where that atom is much the lighter. Reactants and products are each at their lowest found, and apart, from runs that aren't among those timed here. Atoms count as bonded within 1.22 times the sum of their covalent radii plus 0.1 Å, and hollows of different stacking aren't told apart.", "search": "The learned potential PET-MAD began 18 scans and 40 guesses with the bonds half made, and refined the lowest, which it also tried at 24 other places. Another learned potential climbed from 32 copies of the lowest tops. A second search began from a low pose of MoO(acac)* that DFT had relaxed. DFT tried 5 of the lowest paths, and a lower one may exist. Moves between sites and conformers are taken to be faster than the step. One calculator jumped between all these structures, which is the likely cause of any warning on its trajectory's energy.", "known_errors": ["Against 15 barriers of small molecules on Ru, Rh, Ir and NiAl, derived from measurements (three are those of functionals that match molecular beams, one of them RPBE), the mean absolute error was 0.41 eV (46% of the mean size) in rev-vdW-DF2, 0.50 (55%) in r²SCAN+rVV10, 0.35 (39%) in optB88-vdW and 0.16 (18%) in RPBE. On average rev-vdW-DF2 put the 7 from the gas 0.56 eV (77%) too low, the 5 splittings on the surface 0.29 eV (31%) too low and the 3 recombinations 0.28 eV (22%) too high. In rev-vdW-DF2, 29 differences between them of over 0.2 eV (0.87 on average) were 58% off, and 86% had the right sign. So rev-vdW-DF2 missed our pass mark (0.2 eV and 25%, with differences under 50% off and 85% right in sign). RPBE met it. Trends between faces are barely tested. No measured case had a halogen, a precursor or a large ligand, or was on Mo or a silicide.", "In all 26 whole reactions that were checked against tabulated enthalpies (of metal halides, carbonyls and RuO₄), all four methods put the way from the gaseous precursor to the film too far uphill, by a mean 1.6 to 1.9 eV a molecule (47% to 57% of the mean size). Their spread doesn't show this error, and how it's shared among the steps is unknown.", "A random 162 steps were searched again on PET-MAD alone, about three times as hard and from another seed. In rev-vdW-DF2 its top was over 0.1 eV lower (about 14% of a typical barrier) in 24, and that much higher in 11. Only 10 of the lower ones were converged saddles that lead to the products, and those were at most 0.5 eV lower.", "As a test of the program alone, VASP made r²SCAN+rVV10 single points on the same structures for 1099 steps of smaller fragments without spin. Its barriers differed from our DFT code's by a mean 0.004 eV (0.6% of their mean size), and by at most 0.03."], "outcome": "The top is a saddle that was converged on DFT's forces, with a negative curvature along its mode. DFT relaxations from its two sides gave the structures before and after it. Those could stop at 0.05 eV/Å, so either may be a shelf and no true minimum.", "top_above_the_reactants_eV": {"rev-vdW-DF2": 0.88, "r²SCAN+rVV10": 0.97, "optB88-vdW": 0.88, "RPBE": 0.84, "range": "0.13 eV, 15% of their mean size (0.09 eV without RPBE)"}, "reaction_energy_eV": {"rev-vdW-DF2": 0.38, "r²SCAN+rVV10": 0.4, "optB88-vdW": 0.39, "RPBE": 0.39, "range": "0.02 eV, 5% of their mean size (0.02 eV without RPBE)", "signs": "agree"}, "rates": {"about": "By transition-state theory, at kT/h over the highest in free energy of the top and the two sides, with no tunnelling, diffusion or count of equivalent paths. Where two fragments meet, a constant is per site, and is to be multiplied by both coverages. The adsorbate's atoms vibrate harmonically on a rigid slab, with imaginary modes and those under 50 cm⁻¹ raised to that, which understates the entropy of what is loosely bound.", "°C": [200, 300, 400], "forward": {"rev-vdW-DF2_zero_point_change_to_the_top_eV": -0.02, "rev-vdW-DF2_prefactor_over_the_top_at_300_°C_per_s": "5.5e+12", "log10_rate_constant_per_s": {"rev-vdW-DF2": [3.5, 5.1, 6.3], "r²SCAN+rVV10": [2.5, 4.3, 5.6], "optB88-vdW": [3.6, 5.2, 6.3], "RPBE": [3.9, 5.5, 6.6], "range": [1.4, 1.2, 1.0], "range_without_RPBE": [1.1, 0.9, 0.7]}}, "backward": {"rev-vdW-DF2_zero_point_change_to_the_top_eV": -0.01, "rev-vdW-DF2_prefactor_over_the_top_at_300_°C_per_s": "4.4e+12", "log10_rate_constant_per_s": {"rev-vdW-DF2": [7.4, 8.3, 9.0], "r²SCAN+rVV10": [6.6, 7.7, 8.4], "optB88-vdW": [7.6, 8.5, 9.1], "RPBE": [7.9, 8.7, 9.3], "range": [1.3, 1.0, 0.9], "range_without_RPBE": [1.0, 0.8, 0.7]}}}, "in_rev-vdW-DF2": {"apart": {"MoO(acac)*": "Mo to 6 Mo; C to 1 Mo (×2); O to 3 Mo (×2); O to 2 Mo", "Mo(acac)*": "Mo to 6 Mo; C to 1 Mo (×2); O to 3 Mo (×2)", "O*": "O to 3 Mo"}, "along_the_path": {"before": {"eV_against_the_top_on_the_structures_mesh": -0.9, "parting_Mo1–O16_Å": 2.03, "bonded": "Mo to 6 Mo; C to 1 Mo (×2); O to 3 Mo (×2); O to 2 Mo"}, "top": {"eV_against_the_top_on_the_structures_mesh": 0.0, "parting_Mo1–O16_Å": 3.26, "bonded": "Mo to 6 Mo; C to 1 Mo (×2); O to 3 Mo (×2); O to 2 Mo"}, "after": {"eV_against_the_top_on_the_structures_mesh": -0.38, "parting_Mo1–O16_Å": 3.83, "bonded": "Mo to 6 Mo; C to 1 Mo (×2); O to 3 Mo (×3)"}}, "at_the_top": {"bonds_to_the_slab_Å": {"Mo1–Mo(s)": [2.43, 2.56, 2.85, 2.85, 3.02, 3.32], "C6–Mo(s)": [2.5], "O7–Mo(s)": [2.13, 2.17, 2.36], "C10–Mo(s)": [2.55], "O15–Mo(s)": [2.16, 2.21, 2.23], "O16–Mo(s)": [1.95, 1.98]}, "own_bonds_Å": {"Mo1–C6": 2.35, "C2–C6": 1.51, "C6–O7": 1.44, "Mo1–C8": 2.2, "C6–C8": 1.45, "Mo1–C10": 2.49, "C8–C10": 1.44, "C10–C11": 1.51, "C10–O15": 1.42}, "bader_charge_e": -2.46, "bader_charges_e": {"Mo1": 0.37, "C2": 0.03, "C6": 0.23, "O7": -1.11, "C8": -0.2, "C10": 0.27, "C11": 0.04, "O15": -1.13, "O16": -1.05}, "work_function_eV": {"clean": 4.45, "with_it": 3.94}, "d_band_centre_of_the_bonded_atoms_when_clean_eV": -0.18, "largest_move_of_a_slab_atom_Å": 0.16, "wavenumbers_cm-1": "171i 97 104 114 144 156 164 175 195 211 214 247 259 288 350 366 383 417 468 498 523 535 607 689 738 776 912 987 1000 1009 1023 1124 1182 1226 1351 1354 1384 1396 1412 1413 1420 2888 2913 2939 2976 3007 3013 3019", "structure_Å": "Mo1 0.00 0.00 0.79; C2 2.69 -0.64 2.59; H3 3.26 -0.26 3.45; H4 3.39 -1.19 1.93; H5 1.94 -1.36 2.94; C6 2.04 0.50 1.85; O7 3.03 1.35 1.26; C8 0.88 1.12 2.47; H9 0.54 0.72 3.43; C10 0.14 2.22 1.91; C11 -0.99 2.80 2.72; H12 -1.61 3.48 2.11; H13 -1.64 2.00 3.09; H14 -0.59 3.37 3.58; O15 0.88 3.21 1.21; O16 -2.54 -1.98 1.31; Mo(s) -1.14 0.13 -1.50; Mo(s) 0.94 -1.79 -1.46; Mo(s) 1.88 0.55 -0.65; Mo(s) -0.19 2.48 -0.60; Mo(s) -3.18 -0.60 0.04; Mo(s) -1.10 -2.54 0.12; Mo(s) 4.81 1.13 0.03; Mo(s) 2.75 3.08 0.04; Mo(s) 0.77 5.01 0.02"}}, "run_times": ["a search for a fragment's poses with the learned potential PET-MAD (82 atoms): 906 s on 16 vCPUs (Intel Xeon).", "a search for a step's saddles with the learned potential PET-MAD, 2 runs (82 atoms): 419 to 495 s each on 16 vCPUs (Intel Xeon).", "rev-vdW-DF2 search for a saddle and its ends in our DFT code, with the learned potential PET-MAD choosing the steps, 2 runs (82 atoms): 950 to 1,738 s each on 16 vCPUs (Intel Xeon).", "rev-vdW-DF2 relaxation of a slab in our DFT code (66 atoms): 29 s on 16 vCPUs (AMD EPYC).", "rev-vdW-DF2 single point on a slab in our DFT code, with a search for lower electronic states, 3 runs (66 to 82 atoms): 16 to 716 s each on 16 vCPUs (AMD EPYC, Intel Xeon).", "r²SCAN+rVV10 single point on a slab in our DFT code, with a search for lower electronic states, 2 runs (66 to 82 atoms): 117 to 245 s each on 16 vCPUs (AMD EPYC).", "optB88-vdW single point on a slab in our DFT code, with a search for lower electronic states, 2 runs (66 to 82 atoms): 36 to 87 s each on 16 vCPUs (AMD EPYC, Intel Xeon).", "RPBE single point on a slab in our DFT code, with a search for lower electronic states, 2 runs (66 to 82 atoms): 34 to 47 s each on 16 vCPUs (AMD EPYC).", "searches for saddles and their ends with a learned potential, and not DFT (82 atoms): 10 s on one shared H100.", "rev-vdW-DF2 force constants of an adsorbate by finite differences in our DFT code, 3 runs (82 atoms): 648 to 1,824 s each on 16 vCPUs (AMD EPYC, Intel Xeon)."]}